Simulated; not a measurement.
{"formula": "ScNi2Al5", "space_group": "I4/mmm", "property": "relaxed structure and formation energy", "method": {"name": "r²SCAN", "program": "dft", "known_error": "On alloys and other crystals with few anions or none in our tests, it missed measured formation enthalpies by 0.05 eV per atom and volumes by 1.5% on average. Its competing phases and elements may have used any of our builds. Put on one zero, their energies agreed within 0.13 meV per atom in nine of ten, but about one magnetic run in fifty ended in another state."}, "notes": ["A learned potential took the relaxation's first steps, and DFT finished it. No distortion of lower symmetry was looked for, except any that an order of spins or orbitals brings, so the crystal may be unstable against one.", "The hull is built from a list of measured and predicted phases of these elements, in the same method. Most of those were relaxed by a learned potential and then loosely by DFT, which in a few left the potential's cell as it was.", "In our tests the cohesive energies of 22 transition metals missed by 0.4 eV per atom on average, and a compound carries its elements' errors in proportion.", "The states at the Fermi level are averaged over about 0.1 eV.", "A label such as Al1 counts that element's sites, in the structure's order.", "The formation energy is relative to hcp Sc (ferromagnetic in r²SCAN, unlike the real metal; the moments lower that metal by about 40 meV per Sc atom), ferromagnetic fcc Ni and fcc Al.", "Our list of phases has no other structure of this formula, so none was compared."], "structure": {"cell": {"a": 3.989, "c": 14.583}, "sites": [["Sc", "2a", 0, 0, 0], ["Ni", "4e", 0, 0, 0.2393], ["Al", "2b", 0, 0, 0.5], ["Al", "8g", 0, 0.5, 0.148]], "relaxed_in": "r²SCAN", "before_relaxation": {"source": "a calculated one from the Alexandria database", "space_group": "I4/mmm", "cell": {"a": 4.007, "c": 14.758}, "sites": [["Sc", "2a", 0, 0, 0], ["Ni", "4e", 0, 0, 0.2394], ["Al", "2b", 0, 0, 0.5], ["Al", "8g", 0, 0.5, 0.1471]]}}, "values": {"formation_energy_eV_per_atom": -0.569, "energy_above_hull_meV_per_atom": 33, "cohesive_energy_eV_per_atom": 4.48, "band_gap_eV": 0.0, "states_at_fermi_level_per_eV_per_atom": 0.37, "unenhanced_sommerfeld_coefficient_mJ_per_K2_per_mol_of_atoms": 0.86, "density_g_per_cm3": 4.25, "volume_Å3_per_atom": 14.5, "magnetic_order": "none", "dimensions_of_bonding": 3, "is_polar": false, "nearest_neighbours_Å": {"Ni–Al": 2.4, "Sc–Al": 2.82}, "neighbours": {"Sc": "12 Al (4 at 2.82 and 8 at 2.94 Å) [cuboctahedron]", "Ni": "8 Al (4 at 2.40 and 4 at 2.58 Å) and 4 Ni at 2.84 Å [distorted cuboctahedron]", "Al1": "4 Sc at 2.82 Å and 8 Al at 2.94 Å [cuboctahedron]", "Al2": "4 Ni (2 at 2.40 and 2 at 2.58 Å), 7 Al (4 at 2.82, 2 at 2.94 and 1 at 2.98 Å) and 2 Sc at 2.94 Å"}, "shortest_distances_of_other_pairs_Å": {"Sc–Ni": 3.49, "Sc–Sc": 3.99}, "lowest_mixture_of_other_formulas": [{"formula": "Ni2Al3", "space_group": "P-3m1", "share_of_atoms": 0.5, "formation_energy_eV_per_atom": -0.64, "structure_is_from": "the Materials Project"}, {"formula": "ScAl3", "space_group": "Pm-3m", "share_of_atoms": 0.3, "formation_energy_eV_per_atom": -0.481, "structure_is_from": "the Materials Project"}, {"formula": "ScNiAl2", "space_group": "Cmcm", "share_of_atoms": 0.2, "formation_energy_eV_per_atom": -0.686, "structure_is_from": "the Materials Project"}], "energy_above_that_mixture_meV_per_atom": 33}, "notes_on_the_results": {"notes": ["The relaxed crystal is itself among the listed phases, one from Alexandria.", "No lower state came from starting with parallel or opposed spins."]}, "run_times": {"relaxation_and_ground_state": ["The learned potential PET-OMat, first guess at the structure, which DFT may not use (8 atoms): 9 s on 4 vCPUs (AMD EPYC).", "r²SCAN single point, 11 runs: from 5 s (8 atoms, 400 k-points, light settings) to 19 s (16 atoms, 196 k-points, spin-polarised, light settings) on 4 vCPUs (AMD EPYC), summing to 1.9 min.", "r²SCAN single point, 2 runs (16 atoms, spin-polarised, light settings): 10 s (200 k-points) and 16 s (288 k-points) on 16 vCPUs (AMD EPYC).", "r²SCAN relaxation (8 atoms, 400 k-points, 6 steps): 14 s on 4 vCPUs (AMD EPYC).", "r²SCAN single point with band energies (8 atoms, 400 k-points, bands at 172 k-points): 11 s on 4 vCPUs (AMD EPYC).", "Together these used 17 vCPU-minutes."]}}